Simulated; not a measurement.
{"formula": "K3PoF", "space_group": "Pm-3m", "property": "Bader charges", "method": {"name": "r²SCAN+rVV10, with Bader's analysis of the density", "program": "our DFT code", "known_error": "In our tests on over 100 crystals, our DFT code's and VASP's mean charges of an element differed by 0.01 e in the median, and by about 0.3 e at most, in perchlorates, where our DFT code's match a calculation with all the electrons."}, "notes": ["A Bader charge is not an oxidation state: in a salt it's usually smaller, and in an alloy it also counts how the atoms share the space.", "Our own script averages the atoms' charges, and gives any maximum of the density on a bond between two like atoms of a non-metal or metalloid to those atoms.", "The values leave out spin–orbit coupling.", "The remaining notes are on the crystal's structure and ground state.", "Nearly all the compounds of Po from which the hull is built are copies of like elements' compounds, so a missing competing phase is likelier than usual.", "Without spin–orbit coupling, the gap in r²SCAN+rVV10 of a compound of Pb, Bi or Po can be far wider than the real one, as it is in PbTe and Bi₂Te₃.", "With spin–orbit coupling a gap in r²SCAN+rVV10 is usually too narrow, so it needn't be nearer the real one than the gap without."], "structure": {"cell": {"a": 5.281}, "sites": [["K", "3c", 0, 0.5, 0.5], ["Po", "1a", 0, 0, 0], ["F", "1b", 0.5, 0.5, 0.5]], "relaxed_in": "r²SCAN+rVV10", "starting_structure": "a guess, made by putting other elements into another crystal's structure, with its cell estimated from like compounds, by learned potentials and a fit to DFT's volumes"}, "values": {"mean_charges_e": {"K": 0.79, "Po": -1.49, "F": -0.88}, "mean_basin_volumes_Å3": {"K": 21.6, "Po": 65.2, "F": 17.2}}, "ground_state": {"method": "r²SCAN+rVV10", "program": "our DFT code", "energy_above_hull_meV_per_atom": 0, "magnetic_order": "none"}, "run_times": {"this_property": ["Our DFT code, r²SCAN+rVV10 single point with Bader charges (5 atoms, 256 k-points): 9 s on 4 vCPUs (Intel Xeon)."]}}